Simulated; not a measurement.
{"formula": "Na4PuHf3S8", "space_group": "R-3m", "property": "relaxed structure and formation energy", "method": {"name": "r²SCAN", "program": "dft", "known_error": "On compounds of Pa to Cm in our tests, with or without rVV10, it missed over 50 measured formation enthalpies by 0.07 to 0.08 eV per atom and 147 volumes by 2.2% on average."}, "notes": ["A learned potential took the relaxation's first steps, and DFT finished it. No distortion of lower symmetry was looked for, except any that an order of spins or orbitals brings, so the crystal may be unstable against one.", "The values with spin–orbit coupling rest on a further run, with no atom moved and the spins started along c. All the others leave it out. With Pa to Cm we haven't tested the coupling's effect on the formation energy against measurement, and it can differ much between functionals and between programs.", "The hull is built from a list of measured and predicted phases of these elements, in the same method. Most of those were relaxed by a learned potential and then loosely by DFT, which in a few left the potential's cell as it was.", "In our tests the cohesive energies of 22 transition metals missed by 0.4 eV per atom on average, and a compound carries its elements' errors in proportion.", "In our tests the cohesive energies of Th to Cm missed by up to 1 eV per atom.", "The density takes Pu's mass number as 244.", "The states at the Fermi level are averaged over about 0.1 eV.", "A label such as Na1 counts that element's sites, in the structure's order.", "Our list of phases has no other structure of this formula, so none was compared.", "A partly filled 5f shell has several states in r²SCAN, and a calculation can end in one that is up to 0.1 eV per atom above the lowest, with another gap and another ranking of the magnetic orders. In our tests, r²SCAN's volumes for metals with moments on plutonium ran from 6% too small to 10% too large.", "The moments on plutonium are the spins alone, without the orbital moment, which opposes the spin and is usually as large or larger. The real moments on plutonium, and their order, may be quite different, and in many such metals they vanish. With five 5f electrons plutonium's real moment is about 1 μB at most, and with six it is zero, so a larger spin here doesn't mean a larger real moment.", "Plutonium has no stable isotope, so this crystal is radioactive.", "DFT can miss strong correlation in the 5f bands of plutonium, so the real states at the Fermi level may be quite different.", "r²SCAN can give a metal moments that are too large, or that the real one lacks, and can choose the wrong order."], "values": {"formation_energy_eV_per_atom": -1.722, "energy_above_hull_meV_per_atom": 52, "cohesive_energy_eV_per_atom": 4.86, "band_gap_eV": 0.0, "states_at_fermi_level_per_eV_per_atom": 0.33, "unenhanced_sommerfeld_coefficient_mJ_per_K2_per_mol_of_atoms": 0.78, "density_g_per_cm3": 5.75, "volume_Å3_per_atom": 20.36, "magnetic_order": "antiferromagnetic", "kind_of_order_is_decided_in_this_method": true, "net_moment_μB_per_formula_unit": 0.0, "formation_energy_with_spin_orbit_eV_per_atom": -1.716, "band_gap_with_spin_orbit_eV": 0.0, "states_at_fermi_level_with_spin_orbit_per_eV_per_atom": 0.29, "dimensions_of_bonding": 3, "is_polar": false, "nearest_neighbours_Å": {"Hf–S": 2.6, "Pu–S": 2.74, "Na–S": 2.75}, "neighbours": {"Na1": "6 S at 2.75 Å [NaS₆ octahedron, angles 80 to 100°]", "Na2": "6 S (2 at 2.87 and 4 at 2.88 Å) [NaS₆ octahedron, angles 81 to 99°]", "Pu": "6 S at 2.74 Å [PuS₆ octahedron]", "Hf": "6 S (4 at 2.60 and 2 at 2.61 Å) [HfS₆ octahedron, angles 86 to 94°]", "S1": "3 Hf at 2.61 Å and 3 Na at 2.87 Å", "S2": "2 Hf at 2.60 Å, 1 Pu at 2.74 Å and 3 Na (1 at 2.75 and 2 at 2.88 Å)"}, "shortest_distances_of_other_pairs_Å": {"Na–Na": 3.74, "Pu–Hf": 3.74, "Hf–Hf": 3.74, "Na–Pu": 3.99, "Na–Hf": 3.99}, "lowest_mixture_of_other_formulas": [{"formula": "Na2HfS3", "space_group": "C2/m", "share_of_atoms": 0.75, "formation_energy_eV_per_atom": -1.72, "structure_is_by_analogy": true}, {"formula": "HfS", "space_group": "P-6m2", "share_of_atoms": 0.125, "formation_energy_eV_per_atom": -1.689, "structure_is_from": "the Materials Project"}, {"formula": "PuS", "space_group": "R-3m", "share_of_atoms": 0.125, "formation_energy_eV_per_atom": -2.183, "structure_is_from": "the Materials Project"}], "energy_above_that_mixture_meV_per_atom": 52}, "structure": {"cell": {"a": 7.482, "c": 20.163}, "sites": [["Na", "3a", 0, 0, 0], ["Na", "9e", 0.5, 0, 0], ["Pu", "3b", 0, 0, 0.5], ["Hf", "9d", 0.5, 0, 0.5], ["S", "6c", 0, 0, 0.2395], ["S", "18h", 0.1578, 0.8422, 0.0909]], "relaxed_in": "r²SCAN", "before_relaxation": {"source": "a calculated one from the Alexandria database", "space_group": "R-3m", "cell": {"a": 7.492, "c": 20.319}, "sites": [["Na", "3a", 0, 0, 0], ["Na", "9e", 0.5, 0, 0], ["Pu", "3b", 0, 0, 0.5], ["Hf", "9d", 0.5, 0, 0.5], ["S", "6c", 0, 0, 0.2394], ["S", "18h", 0.1582, 0.8418, 0.0918]]}}, "notes_on_the_results": {"notes": ["Through its 6 S, Na1 shares edges with 6 Na and 6 Hf, and corners with 6 Pu. Through its 6 S, Na2 shares edges with 6 Na, 2 Pu and 4 Hf, and corners with 6 Hf. Through its 6 S, Pu shares edges with 6 Na and 6 Hf, and corners with 6 Na. Through its 6 S, Hf shares edges with 6 Na, 2 Pu and 4 Hf, and corners with 6 Na.", "The formation energy is relative to bcc Na, distorted δ-Pu (not its usual form, antiferromagnetic in r²SCAN, unlike the real metal), hcp Hf and orthorhombic S₈."]}, "run_times": {"relaxation_and_ground_state": ["The learned potential PET-OMat, first guess at the structure, which DFT may not use (16 atoms): 8 s on 4 vCPUs (AMD EPYC).", "r²SCAN single point, 2 runs (16 atoms, spin-polarised): 43 s (4×4×4 k-mesh, light settings) and 51 s (3×3×3 k-mesh) on 4 vCPUs (Intel Xeon).", "r²SCAN single point, 14 runs (spin-polarised): from 15 s (32 atoms, 32 k-points, light settings) to 39 min (32 atoms, 392 k-points) on 16 vCPUs (Intel Xeon), summing to 56 min.", "r²SCAN relaxation, 2 runs (spin-polarised): 1.7 min (16 atoms, 5×5×5 k-mesh, 6 steps) and 8.6 min (32 atoms, 64 k-points, 5 steps) on 16 vCPUs (Intel Xeon).", "r²SCAN single point with band energies (32 atoms, 392 k-points, bands at 48 k-points, spin-polarised): 99 s on 16 vCPUs (AMD EPYC).", "r²SCAN single point with density of states (32 atoms, 32 k-points, 256-point k-mesh for the density of states, spin-polarised): 43 s on 16 vCPUs (Intel Xeon).", "r²SCAN+SOC single point with density of states (32 atoms, 32 k-points, 256-point k-mesh for the density of states): 19 min on 16 vCPUs (Intel Xeon).", "Together these used 23 vCPU-hours."]}}